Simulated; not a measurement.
{"formula": "Cs3Tl3GeBr8", "space_group": "R-3m", "property": "refractive index and optical absorption", "method": {"name": "r²SCAN+rVV10 by independent particles, moved to HSE06's gap, without excitons, local fields, phonons or spin–orbit coupling", "program": "dft", "known_error": "In our tests on 54 crystals with direct gaps over 1.2 eV, it missed the refractive index measured below the gap by 3% on average, while Abbe numbers were about a quarter too high, and absorption near the edge was often only half the measured."}, "notes": ["If p, d or f levels of Tl form a band edge, spin–orbit coupling mixes them, which can brighten a weak or forbidden transition, though not one that parity forbids, and can shrink the spread between polarisations.", "The onsets share the error of HSE06's gap. In our tests on 150 semiconductors to which it gave 1 to 4 eV, HSE06 missed the measured gap by 0.3 eV on average, and was up to about 1 eV too narrow in ionic ones.", "In our tests on five halides of Tl or Pb, HSE06's gap with the coupling was 0.4 to 1.0 eV narrower than the measured one.", "Coordinates of k are in the reciprocal axes of the conventional cell.", "The remaining notes are on the crystal's structure and ground state.", "Without spin–orbit coupling, the gap in r²SCAN+rVV10 of a halide of Tl or Pb is typically about 10% too narrow.", "With spin–orbit coupling a gap in r²SCAN+rVV10 is usually too narrow, so it needn't be nearer the real one than the gap without."], "caution": "Some of these results are doubtful; see the notes after them.", "values": {"refractive_index_at_long_wavelengths": 1.89, "electronic_permittivity": 3.57, "refractive_index_at_589_nm": 1.96, "refractive_index_at_589_nm_by_polarisation": {"across c": 1.96, "along c": 1.95}, "birefringence_at_long_wavelengths": 0.004, "birefringence_at_589_nm": 0.003, "abbe_number": 18, "onset_of_direct_absorption_at_1_per_μm_eV": 3.82, "onset_above_band_gap_eV": 0.06, "onset_of_direct_absorption_at_10_per_μm_eV": 4.54, "direct_absorption_at_589_nm_per_μm": 0, "efficiency_of_an_ideal_solar_cell_0.5_μm_thick_by_direct_absorption_percent": 0.2}, "structure": {"cell": {"a": 9.935, "c": 22.115}, "sites": [["Cs", "9d", 0.5, 0, 0.5], ["Tl", "9e", 0.5, 0, 0], ["Ge", "3b", 0, 0, 0.5], ["Br", "6c", 0, 0, 0.2588], ["Br", "18h", 0.1353, 0.8647, 0.5744]], "relaxed_in": "r²SCAN+rVV10", "starting_structure": "a calculated one from the Alexandria database"}, "ground_state": {"method": "r²SCAN+rVV10", "program": "dft", "energy_above_hull_meV_per_atom": 78, "magnetic_order": "none"}, "notes_on_the_results": {"notes": ["Every transition is moved up by 0.56 eV, which makes the least direct gap 3.80 eV, as in HSE06. The band gap in HSE06 is 3.77 eV, and without phonons nothing is absorbed between the two.", "The transition across r²SCAN+rVV10's least direct gap, at the zone-boundary point k = (0.5, 0, 0.5), is weak: its Kane energy 2|p|²/m is 0.46 eV, as a mean over polarisations (0.63 across c and 0.10 along c). The first transition at that point whose mean Kane energy is 1 eV or more lies 0.94 eV higher.", "Some polarisation reaches 1 per μm at 3.81 eV, and at 4.40 eV all of them do, a spread of 0.59 eV. By axis, it is first reached at 3.81 eV across c and 4.40 eV along c.", "Up to 11 eV, the mean ε₂, smoothed by 0.1 eV, has peaks of 6.6 at 6.1 eV, 6.0 at 6.7 eV, 2.0 at 8.8 eV and 2.8 at 10.2 eV.", "Spin–orbit coupling, which is left out, narrows the least direct gap by 0.15 eV, and may move the onsets by as much."]}, "run_times": {"this_property": ["HSE06 single point (15 atoms, 2×2×2 k-mesh): 14 s on 16 vCPUs (Intel Xeon).", "r²SCAN+rVV10 single point with independent-particle optics (15 atoms, 3×3×3 k-mesh, 172 bands, k·p interpolation between the k-points): 78 s on 4 vCPUs (Intel Xeon).", "r²SCAN+rVV10 single point with independent-particle optics (15 atoms, 3×3×3 k-mesh, 1 k-point for the optics, 40 empty bands): 47 s on 4 vCPUs (Intel Xeon).", "Together these used 12 vCPU-minutes."]}}